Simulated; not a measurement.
{"formula": "InGaO3", "space_group": "P6_3/mmc", "property": "point defect", "of": {"defect": "N on O's site", "site": ["O", "2b", 0, 0, 0.25]}, "method": {"name": "HSE06 supercell at one k-point, with the atoms relaxed from where r²SCAN left them after a search in PBEsol, and corrected for its size, with r²SCAN's changes of energy in a larger supercell of 190 atoms", "program": "VASP 6.6.1, with our DFT code for the band gap and the permittivities, and pydefect 0.10.1 for the correction", "known_error": "Only two deep acceptors' levels were checked, which were 0.06 and 0.13 eV deeper than measured; those tests had no larger supercell and no relaxation in the hybrid."}, "notes": ["Each charge's spin was chosen at a k-point that splits degenerate levels, and in PBEsol unless another came close there, so a higher one may be the true one. Only the nearest neighbours are listed, so longer bonds may be left out. An element's sites are numbered in the order in which the structure lists them.", "The remaining notes are on the crystal's structure and ground state.", "The gap of an oxide of Zn, Cd, In or tetravalent Sn in r²SCAN is often half the real one."], "caution": "Some of these results are doubtful; see the notes after them.", "values": {"host_band_gap_eV": 3.28, "stable_charges": null, "transition_levels": [{"charges": "+3/+2", "above_valence_band_eV": 0.71, "below_conduction_band_eV": 2.56}, {"charges": "+2/0", "above_valence_band_eV": null, "below_conduction_band_eV": null}, {"charges": "0/-1", "above_valence_band_eV": 2.73, "below_conduction_band_eV": 0.55}], "capture_of_a_carrier": {"charge_before": -1, "captures": "hole", "zero_phonon_line_eV": 2.73, "relaxation_energy_eV": 1.46, "mean_phonon_energy_meV": 46, "huang_rhys_factor": 31.8, "classical_barrier_to_nonradiative_capture_eV": 0.27, "emission_peak_if_radiative_eV": 1.27, "emission_width_at_300_K_eV": 0.72}}, "structure": {"cell": {"a": 3.321, "c": 12.045}, "sites": [["In", "2a", 0, 0, 0], ["Ga", "2c", "1/3", "2/3", 0.25], ["O", "2b", 0, 0, 0.25], ["O", "4f", "1/3", "2/3", 0.0875]], "relaxed_in": "r²SCAN", "starting_structure": "a measured one from the Crystallography Open Database"}, "ground_state": {"method": "r²SCAN", "program": "our DFT code", "energy_above_hull_meV_per_atom": 0, "magnetic_order": "none"}, "notes_on_the_results": {"notes": ["Charges from +3 to −1 were calculated, in a supercell of 90 atoms whose images lie 10.0 Å apart. There, at one mean-value k-point, away from Γ, VASP relaxed 47 defect structures with PBEsol, and then, with r²SCAN, the best at each charge that the defect held. A relaxation stops, often at its first step in the second functional, once it is predicted to gain under 4 meV more in the first or 8 meV in the second, and that gain is counted. One that runs out of steps may have up to 50 meV left. The size correction (after Kumagai and Oba) uses a static permittivity of 9.6 to 16.1 by axis. Each of two sites of O had its own search through the charges. The numbers here are for the site O1, on which the defect costs least in r²SCAN, to within 0.05 eV, at a charge of 0.", "VASP then relaxed the perfect cell and five of the defect's structures in HSE06, on the same lattice. The perfect cell's atoms hardly moved. The valence-band top is the perfect cell's highest level, moved by r²SCAN's step from its k-point to the true top, and the gap of 3.3 eV is HSE06's by our DFT code.", "The study in r²SCAN has these doubts. The closed shell at a charge of +1 came out unstable beside a stable open one, from whose structure it wasn't started. So a lower form or spin of it may have been missed, and its energy and levels aren't settled. That charge may be the lowest in mid-gap, so the energy there isn't settled. The hybrid started only from its structures, so a level beside a charge of +1 isn't settled here either.", "With r²SCAN, VASP also relaxed the states that are stable or nearly so in a larger supercell, of 190 atoms whose images lie 13.8 Å apart, and corrected them likewise. That changed their energies by −0.17 eV at +3, −0.09 eV at +2, −0.04 eV at +1, −0.01 eV at 0 and +0.03 eV at −1. HSE06 wasn't run in that cell, and its energies at those charges are given the same changes.", "As the Fermi level rises through the gap, the defect's charge seems to go from +3 to +2, then 0, then −1. (+3/+2) lies 0.71 eV above the valence-band top and 2.56 eV below the conduction-band bottom. (+2/0) isn't settled, and came out 1.10 eV above the valence-band top and 2.18 eV below the conduction-band bottom. It takes more than one electron at once (negative U), and there the charge +1 lies 0.11 eV higher. (0/−1) lies 2.73 eV above the valence-band top and 0.55 eV below the conduction-band bottom.", "Counting from the valence-band top, the study from r²SCAN's energies, in the same gap, has (+3/+2) at 0.72 eV; (+2/0) at 0.97 eV; (0/−1) at 2.77 eV. Not all of that study's levels are settled.", "At a charge of −1, it has 3 Ga at 1.90 Å and 1 In at 2.40 Å, where O had 3 Ga at 1.92 Å, and lies 0.3 Å off the site. At a charge of 0, with one unpaired electron and 76% of the atoms' spin on one N, it has 3 Ga at 1.94 Å, where O had 3 Ga at 1.92 Å. At a charge of +2, with one unpaired electron and 81% of the atoms' spin on one O and one N, it has 1 O at 1.34 Å and 1 Ga at 1.90 Å, where O had 3 Ga at 1.92 Å (of which 2 Ga are now 2.23 Å away), and lies 0.5 Å off the site, and one O atom has moved 1.0 Å towards the defect's site. At a charge of +3, with two unpaired electrons and 83% of the atoms' spin on one N and one O, it has 1 O at 1.24 Å and 1 Ga at 2.06 Å, where O had 3 Ga at 1.92 Å (of which 2 Ga are now 2.40 Å away), and lies 0.6 Å off the site, and one O atom has moved 0.9 Å towards the defect's site.", "The defect's own relaxation in HSE06 gained 0.07 eV at +3, 0.05 eV at +2, 0.04 eV at +1, 0.01 eV at 0 and 0.01 eV at −1.", "At a charge of −1 the defect can capture a hole from the valence-band top, which frees 2.73 eV. The atoms then move, by 4.8 amu^½ Å in mass-weighted distance, and give 1.46 eV to phonons, so the emission peaks at 1.27 eV. Of that relaxation, 0.28 eV is the correction for the cell's size, mostly for the ions' polarisation beyond it. The motion and its forces are only those within the cell. By the forces that set off that motion, the phonons' mean energy is 46 meV, and so the Huang–Rhys factor is 32. That makes the band 0.61 eV wide at half its height in the cold, and 0.72 eV at 300 K. The two states' parabolas cross 0.27 eV up, which is the classical barrier to capture without light. Any error in HSE06's gap passes into these energies. Stiff modes rule the phonons' mean energy, so the Huang–Rhys factor is a lower bound. In our one test, HSE06 put the emission of C in GaN 0.6 eV too low.", "The levels on the other site are only for information, and are from r²SCAN's energies in the first supercell, counted from HSE06's valence-band top. On O2 it costs 1.01 eV more in mid-gap, and has (+3/+2) at 0.76 eV; (+2/+1) at 0.87 eV; (+1/0) at 1.25 eV; (0/−1) at 1.93 eV.", "In the study in r²SCAN, the last hole at a charge of +3 is bound hardly more deeply, if at all, than one that traps itself in the perfect crystal, which gains 0.58 eV with its self-interaction avoided. So it may belong or pass to the host, and that charge may not be stable. HSE06 often makes so wide a gap too narrow, by a few tenths of an eV or, in the widest, by over 2 eV, so levels may lie further from one edge or both than is given, and one just inside the true gap may be missed."]}, "run_times": {"this_property": ["Our DFT code, r²SCAN single point (10 atoms, 98 k-points): 6 s on 4 vCPUs (Intel Xeon Platinum 8259CL).", "Our DFT code, HSE06 single point with band energies (10 atoms, 98 k-points, bands at 5 k-points): 22 s on 16 vCPUs (AMD EPYC).", "Our DFT code, r²SCAN single point with band energies (10 atoms, 243 k-points, bands at 4 k-points): 4 s on 4 vCPUs (AMD EPYC 9R05).", "Our DFT code, r²SCAN DFPT Γ-point phonons, permittivity and Born charges with their ground state (10 atoms, 192 k-points, further k-points of its own for the field's response): 4 s on one H100 GPU.", "pydefect, finite-size charge corrections, 57 runs: 2 to 3 s each on 4 vCPUs (AMD EPYC), summing to 2.2 min.", "Its runs, timed or not, include those on the perfect crystal, and the semilocal search for the defect's structures."]}}